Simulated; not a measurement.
{"fragment": "CCH2CHC", "formula": "C4H3", "face": "Ir(211)", "about": "Part of a network of reactions for the thermal atomic layer deposition of Ir on itself. The slab was cut from the crystal at rev-vdW-DF2's lattice (a = 3.859 Å), and is 8.5 Å thick, with its lowest 50% of atoms held. It has (111) terraces three atoms wide, between (100) steps. In rev-vdW-DF2's tests of this slab with Cl, CO and an adatom, a finer k-mesh than the energies' moved an energy of adsorption by up to 0.008 eV (0.4%), a wider cell (where the site was the same) by 0.009 eV (0.5%), and more held layers by 0.02 eV (1.2%), where the percentages are of those energies' mean size.", "method": "Plane-wave PAW DFT. rev-vdW-DF2 made the structures and vibrations, from starts that learned potentials proposed, and r²SCAN+rVV10, optB88-vdW and RPBE are single points on those structures. optB88-vdW is close kin to rev-vdW-DF2, so their agreement shows little, and RPBE has no dispersion, so it binds large fragments too weakly. A star marks what is adsorbed. Each fragment is alone in its cell on a clean face, where a film that grows is crowded and rough. Energies are electronic, with no zero-point energy unless they say so. The slab is Ir72, with its lowest 36 atoms held, in a cell of 1.09 nm² by 25 Å, with a dipole correction. Its k-mesh is 2×2 shifted for structures and 3×3 shifted for energies, which are extrapolated from a Gaussian smearing of 0.2 eV. Each energy had a search for lower electronic states. rev-vdW-DF2's also tested for a magnet, and the other methods have spin only where it found one. Free molecules and solids were relaxed in rev-vdW-DF2 too, in cells and meshes of their own, and each method has one cutoff for them and the slab. Atoms count as bonded within 1.22 times the sum of their covalent radii plus 0.1 Å, and hollows of different stacking aren't told apart. Wavenumbers are with the slab held still, so by the reduced mass the stretch of a bond to one of its atoms is too low, by up to about half where that atom is much the lighter.", "search": "The learned potential PET-MAD relaxed 112 starts, which were made by docking it at random sites. It then tried 64 changes to the lowest. Another learned potential relaxed 144 more starts. DFT relaxed 5 of the proposed structures.", "known_errors": ["Against 9 binding energies of H, O and small molecules on Ru, Rh and Ir, derived from measurements, the mean absolute error was 0.33 eV (29% of the mean size) in rev-vdW-DF2, 0.49 (43%) in r²SCAN+rVV10, 0.33 (29%) in optB88-vdW and 0.29 (25%) in RPBE. In rev-vdW-DF2, all of them were too strong. RPBE's error is mostly that of NH₃ and two alkanes, which it binds too weakly or not at all. In rev-vdW-DF2, 7 differences between them of over 0.2 eV (0.61 on average) were 25% off, and 100% had the right sign. So rev-vdW-DF2 missed our pass mark (0.2 eV and 25%, with differences under 50% off and 85% right in sign). Trends between faces are barely tested. No measured case had a halogen, a precursor or a large ligand, or was on Mo or a compound.", "A random 75 early fragments were searched again, about three times as hard and from another seed. In rev-vdW-DF2 that found a state over 0.1 eV lower (3% of a mean formation energy) in 6 of them, by at most 0.8 eV. The larger ones among them had had about 50 to 65 starts on PET-MAD, where later ones have 112."], "first_starts_that_became_something_else_on_PET-MAD": {"cyclo[CCH(C)CH2]*": 7, "CHCCH2C*": 1, "CHCHCHC*": 1, "CHCCHC* + H*": 1}, "formation_energy_eV": {"reaction": "4 CH4(g) → CCH2CHC* + 6.5 H2(g)", "rev-vdW-DF2": 3.23, "r²SCAN+rVV10": 3.51, "optB88-vdW": 3.36, "RPBE": 4.63, "range": "1.40 eV, 38% of their mean size (0.28 eV without RPBE)", "signs": "agree"}, "in_rev-vdW-DF2": {"bonded": "C to 2 Ir; C to 1 Ir; C to 3 Ir", "bonds_to_the_slab_Å": {"C1–Ir(s)": [1.85, 2.08], "C2–Ir(s)": [2.21], "C7–Ir(s)": [2.02, 2.02, 2.04]}, "own_bonds_Å": {"C1–C2": 1.4, "C2–H3": 1.1, "C2–C4": 1.54, "C4–H5": 1.1, "C4–H6": 1.11, "C4–C7": 1.51}, "bader_charge_e": -0.54, "bader_charges_e": {"C1": -0.37, "C2": -0.05, "H3": 0.07, "C4": 0.07, "H5": 0.05, "H6": 0.05, "C7": -0.36}, "work_function_eV": {"clean": 5.53, "with_it": 5.01}, "d_band_centre_of_the_bonded_atoms_when_clean_eV": -2.12, "largest_move_of_a_slab_atom_Å": 0.16, "wavenumbers_cm-1": "170 223 309 378 403 437 444 528 661 802 877 893 1078 1151 1173 1246 1359 1393 2904 2944 2992", "poses_and_their_eV_above_it_on_the_structures_mesh": [["C to 2 Ir; C to 1 Ir; C to 3 Ir", 0.0], ["C to 3 Ir (×2); C to 1 Ir", 0.0], ["C to 3 Ir; C to 1 Ir; C to 2 Ir", 0.11], ["C to 3 Ir (×2); C to 1 Ir", 0.18], ["C to 2 Ir; C to 3 Ir", 0.37]], "structure_Å": "C1 0.00 0.00 1.24; C2 -0.49 1.17 1.83; H3 -1.02 1.04 2.78; C4 0.14 2.56 1.70; H5 -0.60 3.29 2.09; H6 1.02 2.62 2.37; C7 0.53 2.99 0.31; Ir(s) -1.69 0.46 0.11; Ir(s) 0.57 -1.34 0.10; Ir(s) -0.20 2.14 -1.38; Ir(s) 2.33 3.01 -0.61; Ir(s) 0.16 4.77 -0.60"}, "run_times": ["a search for a fragment's poses with the learned potential PET-MAD (79 atoms): 410 s on 16 vCPUs (Intel Xeon).", "relaxations with a learned potential, and not DFT (79 atoms): 15 s on one shared H100.", "rev-vdW-DF2 relaxation of a slab, 6 runs (72 to 79 atoms): 37 to 172 s each on 16 vCPUs (AMD EPYC, Intel Xeon).", "rev-vdW-DF2 single point on a slab, with a search for lower electronic states, 4 runs (72 to 79 atoms): 23 to 486 s each on 16 vCPUs (AMD EPYC, Intel Xeon).", "r²SCAN+rVV10 single point on a slab, with a search for lower electronic states, 2 runs (72 to 79 atoms): 120 to 159 s each on 16 vCPUs (AMD EPYC).", "optB88-vdW single point on a slab, with a search for lower electronic states, 2 runs (72 to 79 atoms): 48 to 62 s each on 16 vCPUs (AMD EPYC).", "RPBE single point on a slab, with a search for lower electronic states, 2 runs (72 to 79 atoms): 37 to 82 s each on 16 vCPUs (AMD EPYC, Intel Xeon).", "rev-vdW-DF2 force constants of an adsorbate by finite differences in the DFT code, 2 runs (79 atoms): 429 to 1,133 s each on 16 vCPUs (AMD EPYC, Intel Xeon)."]}